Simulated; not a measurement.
{"formula": "BaPdUO6", "space_group": "P-31c", "property": "Bader charges", "method": {"name": "r²SCAN, with Bader's analysis of the density", "program": "our DFT code", "known_error": "In our tests on over 100 crystals, our DFT code's and VASP's mean charges of an element differed by 0.01 e in the median, and by about 0.3 e at most, in perchlorates, where our DFT code's match a calculation with all the electrons."}, "notes": ["A Bader charge is not an oxidation state: in a salt it's usually smaller, and in an alloy it also counts how the atoms share the space.", "Our own script averages the atoms' charges, and gives any maximum of the density on a bond between two like atoms of a non-metal or metalloid to those atoms.", "The values leave out spin–orbit coupling.", "The remaining notes are on the crystal's structure and ground state.", "Where empty 5f levels set the gap, that in r²SCAN can be far narrower than a hybrid functional's, and we haven't tested it against measurement.", "With spin–orbit coupling a gap in r²SCAN is usually too narrow, so it needn't be nearer the real one than the gap without."], "structure": {"cell": {"a": 5.396, "c": 11.733}, "sites": [["Ba", "2b", 0, 0, 0], ["Pd", "2c", "1/3", "2/3", 0.25], ["U", "2d", "2/3", "1/3", 0.25], ["O", "12i", 0.0101, 0.3739, 0.1538]], "relaxed_in": "r²SCAN", "starting_structure": "a calculated one from the Alexandria database"}, "values": {"mean_charges_e": {"Ba": 1.7, "Pd": 1.48, "U": 2.95, "O": -1.02}, "mean_basin_volumes_Å3": {"Ba": 26.3, "Pd": 11.2, "U": 14.5, "O": 15.8}}, "ground_state": {"method": "r²SCAN", "program": "our DFT code", "energy_above_hull_meV_per_atom": 65, "magnetic_order": "none"}, "run_times": {"this_property": ["Our DFT code, r²SCAN single point with Bader charges (18 atoms, 196 k-points): 51 s on 4 vCPUs (Intel Xeon)."]}}